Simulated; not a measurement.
{"material": "amorphous SiO₂/largely crystalline HfO₂ with an oxide layer of 50% Ag and 50% Lu, at 10.9×10¹⁴ cations/cm²", "family": "thinner and thicker dipole layers between amorphous silica and largely crystalline hafnia", "design": {"dopant": "Lu", "codopant": "Ag", "share": 50, "cations": 12}, "added_cations_1e14_per_cm2": {"Ag": 5.44, "Lu": 5.44}, "method": "Learned potentials made this structure. NEP89 quenched the two films, and PET-MAD relaxed them, and then, with every mass set to 25 u, melted the middle of the stack at 5000 K, held it at 3200 K for 4.5 ps, cooled it to 1400 K in 9 ps and then to 100 K, and relaxed it. r²SCAN at 500 eV (PAW, Γ point, dipole correction) then relaxed it for up to 12 steps, towards 0.12 eV/Å. Atoms tagged 0 stayed where the potentials put them, and those tagged 2 moved as one body. The undoped stacks' and crystalline oxides' values were calculated beforehand in the DFT code, with the same PAW files. A threshold shift is the vacuum step of a blank, which is the same stack with a layer of HfO₂, less this stack's. The blank's layer has as many cations as this one. What HSE06 adds to the blank is taken from a blank with eight. No cell was tested for whether bonds still join the silica to the hafnia.", "check_against_measurements": "At this dose the method failed its check. With La, Al and Y, mean shifts from the blank were 0.37 V off, where predicting no shift gives 0.29, though the three came out in the measured order. From the stack with no layer, which wasn't the check's zero, they were 0.20 V off. The measured values were interpolated or scaled from other doses, and the other elements and quantities are unchecked at this one. No measured shift was compared for Ag. No measured shift was compared for Lu.", "limits": "There is no silicon channel, gate metal or fixed charge, and the layer was put at the interface by hand. The potentials have no explicit long-range electrostatics. PET-MAD's energies favour large dipoles more than r²SCAN's do, so it probably exaggerates differences between layers. The slab's free faces can set its gap. The melt's height is fixed by an assumed volume for each oxide, which the added thickness mostly repeats.", "note": "This is one small glass. Its step scatters from glass to glass by 0.6 to 1.2 V, depending on the layer, so only the mean of many is a prediction. A state's shares are as the DFT code divides it among the atoms, and another division would give other shares.", "zero_of_the_shifts": "The blank only adds HfO₂ to HfO₂, which should shift nothing, yet its vacuum step lies 0.41 ± 0.05 V from that of the stack with no layer, for an unknown cause. So the zero of these shifts is unsure by about that much, and those from the blank were mostly more negative than the measured ones.", "threshold_shift_of_all_cells_V": {"mean": -1.001, "standard_error": 0.092, "cells": 122, "mean_from_the_stack_with_no_layer": -0.573}, "r2SCAN": {"vacuum_step_hafnia_less_silica_eV": -0.382, "slab_gap_eV": 2.158, "highest_filled_state_shares": {"Si": 0.0, "O": 0.52, "Hf": 0.02, "Ag": 0.43, "Lu": 0.03}, "lowest_empty_state_shares": {"Si": 0.03, "O": 0.41, "Hf": 0.02, "Ag": 0.5, "Lu": 0.04}, "threshold_shift_V": -1.071, "largest_force_left_eV_per_angstrom": 0.111, "dopants": {"Ag": {"effective_coordination_number": 2.91, "oxygen_bond_angstrom": 2.317, "share_of_its_oxygens_on_Si": 0.56, "share_of_its_oxygens_on_Hf": 0.31}, "Lu": {"effective_coordination_number": 5.02, "oxygen_bond_angstrom": 2.198, "share_of_its_oxygens_on_Si": 0.37, "share_of_its_oxygens_on_Hf": 0.47}}, "Si_O_Si_bridges": 44, "oxygens_on_one_Si": 8, "O_O_bonds": 0}, "structure_from_the_learned_potentials": {"cell_angstrom": [10.5, 10.5, 30.0], "elements": "Si O Si O O O O O O Si O O Si O O O Si O O O Si O O O Si O O O O O Si O Si Si Si Si Si Si O O O O O Si Si O O O Si O O Si O Si Si O O Si O Si O O O O Si O O O O O Si O O O O Hf O O O O Hf O O Hf O Hf Hf O O O O O Hf O Hf O Hf O Hf Hf Hf O Hf O Hf O Hf O Hf O O Hf O O Hf O Hf O O O O O O Hf Hf Hf Hf O O O O Hf O O O O O O O O O Hf O O O Ag O Lu O O O Lu Lu O Ag O O Ag O O O Ag Ag Lu Lu Ag O Lu", "tags": "110101100111101110000000111110101111000111001001001010011001101110010001122221121222121211112112111212122211222112112211121112211222222211112212111111111111111111111111", "positions_angstrom": [[9.638, 5.345, 14.296], [7.979, 2.301, 14.156], [9.562, 9.841, 6.554], [9.853, 8.339, 12.07], [8.583, 8.67, 5.946], [8.612, 5.115, 15.64], [1.441, 1.685, 12.055], [3.155, 3.699, 8.109], [9.185, 4.072, 5.849], [2.591, 5.805, 11.386], [2.747, 0.19, 10.366], [7.646, 8.014, 13.382], [7.116, 7.939, 9.832], [2.905, 9.26, 7.842], [3.381, 8.227, 10.165], [5.928, 3.226, 10.011], [2.511, 9.365, 9.444], [1.441, 1.63, 7.545], [7.373, 2.01, 6.029], [2.531, 6.176, 7.559], [7.741, 3.559, 6.48], [5.068, 5.57, 7.839], [2.299, 7.861, 5.618], [6.284, 1.317, 8.3], [2.413, 0.332, 12.018], [1.294, 2.999, 9.848], [7.137, 9.428, 10.558], [3.636, 2.73, 11.087], [5.392, 0.798, 10.93], [8.574, 0.166, 7.571], [6.148, 10.105, 11.696], [7.752, 3.458, 8.136], [4.539, 7.716, 11.171], [7.121, 2.442, 9.23], [5.189, 2.391, 11.173], [6.534, 1.824, 13.718], [7.122, 0.737, 7.044], [2.515, 6.272, 5.941], [0.587, 4.054, 7.564], [1.615, 9.413, 12.32], [5.869, 2.766, 12.575], [3.254, 5.488, 9.946], [2.121, 0.061, 5.641], [1.067, 1.28, 5.976], [8.585, 7.292, 12.301], [4.037, 5.784, 5.464], [10.129, 0.573, 5.641], [0.915, 8.968, 9.851], [3.575, 5.255, 8.393], [0.416, 9.106, 7.066], [8.994, 5.822, 12.856], [7.108, 8.424, 6.645], [10.23, 3.87, 14.151], [5.492, 5.781, 6.278], [1.964, 9.177, 6.516], [5.693, 7.23, 10.158], [5.104, 8.906, 12.104], [1.657, 3.068, 8.281], [7.347, 8.009, 8.204], [2.066, 2.972, 11.274], [8.159, 7.072, 10.717], [6.373, 9.893, 6.485], [3.849, 6.575, 12.126], [1.994, 4.432, 11.999], [0.802, 8.341, 11.388], [0.985, 2.749, 5.267], [1.237, 5.369, 5.393], [8.227, 1.9, 10.256], [6.233, 7.219, 6.012], [6.572, 4.59, 5.952], [0.334, 4.105, 5.964], [6.765, 0.25, 13.069], [9.33, 9.361, 18.99], [2.327, 8.177, 22.913], [0.564, 3.243, 24.728], [4.076, 7.063, 23.2], [5.821, 5.656, 22.714], [0.516, 1.559, 21.037], [4.1, 9.408, 20.845], [7.58, 0.436, 24.665], [5.808, 0.02, 20.602], [4.072, 3.247, 24.726], [0.57, 0.434, 24.671], [4.069, 1.812, 23.201], [4.058, 7.368, 17.288], [0.576, 7.06, 23.206], [9.337, 5.386, 20.561], [7.567, 3.246, 24.724], [6.08, 6.58, 18.939], [7.56, 9.476, 20.772], [0.573, 9.509, 20.841], [2.551, 3.852, 19.305], [9.318, 4.396, 24.301], [2.389, 9.158, 19.066], [5.98, 5.462, 20.594], [2.314, 0.4, 22.716], [9.299, 0.146, 20.64], [7.809, 7.983, 16.937], [7.592, 2.806, 19.398], [2.317, 4.395, 24.301], [2.346, 0.06, 20.611], [5.819, 2.928, 22.906], [0.606, 8.091, 19.353], [4.068, 5.687, 24.667], [0.565, 1.81, 23.199], [4.082, 8.495, 24.728], [7.57, 8.118, 19.176], [0.522, 6.77, 21.067], [5.82, 4.397, 24.295], [7.575, 8.496, 24.726], [5.826, 8.18, 22.904], [4.061, 7.891, 19.166], [9.299, 4.013, 18.982], [9.318, 5.656, 22.72], [2.166, 5.41, 20.577], [4.165, 1.692, 17.174], [9.328, 9.648, 24.297], [9.329, 8.178, 22.913], [7.625, 4.267, 20.852], [8.439, 0.338, 16.177], [7.575, 1.533, 21.087], [0.58, 8.492, 24.733], [9.359, 6.741, 19.005], [3.978, 2.417, 19.023], [0.528, 2.722, 19.241], [7.571, 1.812, 23.195], [5.828, 9.645, 24.296], [7.606, 6.83, 20.991], [2.137, 1.324, 19.055], [5.823, 0.403, 22.714], [7.566, 5.688, 24.673], [7.575, 7.063, 23.2], [4.072, 0.436, 24.669], [2.317, 2.924, 22.916], [9.324, 0.402, 22.71], [2.312, 5.652, 22.718], [2.135, 6.675, 19.098], [5.465, 3.835, 19.504], [4.101, 6.449, 20.868], [4.061, 1.51, 20.925], [0.57, 5.685, 24.678], [2.327, 9.645, 24.302], [9.25, 1.453, 19.115], [9.318, 2.93, 22.908], [0.517, 4.241, 20.759], [9.147, 2.834, 12.167], [3.487, 0.516, 13.164], [3.659, 0.569, 15.291], [1.343, 6.829, 11.394], [7.364, 2.932, 17.308], [10.486, 6.619, 14.872], [7.435, 9.216, 15.16], [6.266, 1.106, 16.897], [0.206, 2.271, 17.205], [6.651, 5.151, 17.256], [5.518, 1.802, 14.952], [6.012, 1.327, 19.047], [0.696, 8.71, 14.552], [0.374, 8.324, 17.311], [1.572, 10.408, 15.751], [5.506, 9.816, 15.697], [2.587, 8.66, 16.538], [9.621, 0.228, 9.994], [9.501, 6.775, 16.825], [9.101, 2.925, 15.866], [4.933, 7.594, 15.348], [5.79, 9.136, 18.962], [10.323, 0.096, 17.179]]}, "structure_after_r2SCAN": {"cell_angstrom": [10.5, 10.5, 30.0], "elements": "Si O Si O O O O O O Si O O Si O O O Si O O O Si O O O Si O O O O O Si O Si Si Si Si Si Si O O O O O Si Si O O O Si O O Si O Si Si O O Si O Si O O O O Si O O O O O Si O O O O Hf O O O O Hf O O Hf O Hf Hf O O O O O Hf O Hf O Hf O Hf Hf Hf O Hf O Hf O Hf O Hf O O Hf O O Hf O Hf O O O O O O Hf Hf Hf Hf O O O O Hf O O O O O O O O O Hf O O O Ag O Lu O O O Lu Lu O Ag O O Ag O O O Ag Ag Lu Lu Ag O Lu", "tags": "110101100111101110000000111110101111000111001001001010011001101110010001122221121222121211112112111212122211222112112211121112211222222211112212111111111111111111111111", "positions_angstrom": [[9.847, 5.042, 14.013], [8.1, 2.171, 13.978], [9.562, 9.841, 6.554], [9.805, 8.207, 11.953], [8.583, 8.67, 5.946], [8.838, 4.808, 15.35], [1.45, 1.672, 12.03], [3.155, 3.699, 8.109], [9.185, 4.072, 5.849], [2.621, 5.791, 11.392], [2.696, 0.188, 10.294], [7.628, 7.653, 13.229], [7.124, 7.846, 9.805], [2.905, 9.26, 7.842], [3.394, 8.224, 10.16], [5.918, 3.216, 9.982], [2.498, 9.332, 9.431], [1.441, 1.63, 7.545], [7.373, 2.01, 6.029], [2.531, 6.176, 7.559], [7.741, 3.559, 6.48], [5.068, 5.57, 7.839], [2.299, 7.861, 5.618], [6.284, 1.317, 8.3], [2.387, 0.311, 11.944], [1.304, 3.02, 9.849], [7.182, 9.337, 10.501], [3.646, 2.696, 11.06], [5.407, 0.742, 10.825], [8.574, 0.166, 7.571], [6.176, 10.053, 11.588], [7.752, 3.458, 8.136], [4.555, 7.686, 11.146], [7.115, 2.438, 9.219], [5.193, 2.331, 11.122], [6.651, 1.702, 13.576], [7.122, 0.737, 7.044], [2.515, 6.272, 5.941], [0.587, 4.054, 7.564], [1.522, 9.433, 12.24], [5.931, 2.679, 12.496], [3.264, 5.493, 9.94], [2.121, 0.061, 5.641], [1.067, 1.28, 5.976], [8.629, 7.044, 12.147], [4.037, 5.784, 5.464], [10.129, 0.573, 5.641], [0.907, 8.899, 9.792], [3.575, 5.255, 8.393], [0.416, 9.106, 7.066], [9.156, 5.579, 12.609], [7.108, 8.424, 6.645], [10.438, 3.568, 13.848], [5.492, 5.781, 6.278], [1.964, 9.177, 6.516], [5.686, 7.176, 10.125], [5.149, 8.87, 12.053], [1.657, 3.068, 8.281], [7.347, 8.009, 8.204], [2.084, 2.964, 11.276], [8.172, 6.895, 10.571], [6.373, 9.893, 6.485], [3.882, 6.556, 12.123], [2.046, 4.417, 12.008], [0.775, 8.3, 11.336], [0.985, 2.749, 5.267], [1.237, 5.369, 5.393], [8.224, 1.846, 10.201], [6.233, 7.219, 6.012], [6.572, 4.59, 5.952], [0.334, 4.105, 5.964], [6.891, 0.161, 12.903], [9.537, 8.927, 18.722], [2.543, 7.705, 22.621], [0.78, 2.771, 24.436], [4.292, 6.591, 22.908], [6.038, 5.184, 22.422], [0.719, 1.12, 20.758], [4.323, 8.961, 20.555], [7.796, -0.036, 24.373], [6.024, -0.416, 20.315], [4.288, 2.775, 24.435], [0.786, -0.038, 24.379], [4.286, 1.34, 22.91], [4.325, 7.013, 16.971], [0.792, 6.588, 22.915], [9.559, 4.96, 20.268], [7.784, 2.774, 24.432], [6.277, 6.174, 18.674], [7.772, 9.038, 20.505], [0.792, 9.07, 20.547], [2.766, 3.431, 19.05], [9.534, 3.924, 24.01], [2.615, 8.723, 18.779], [6.197, 5.032, 20.309], [2.53, -0.072, 22.425], [9.516, -0.289, 20.352], [8.002, 7.633, 16.683], [7.828, 2.389, 19.135], [2.534, 3.923, 24.01], [2.567, -0.393, 20.323], [6.036, 2.456, 22.615], [0.841, 7.669, 19.056], [4.284, 5.215, 24.376], [0.782, 1.338, 22.908], [4.298, 8.023, 24.436], [7.778, 7.701, 18.918], [0.738, 6.339, 20.767], [6.037, 3.925, 24.004], [7.792, 8.024, 24.434], [6.042, 7.708, 22.613], [4.303, 7.454, 18.858], [9.532, 3.58, 18.72], [9.535, 5.184, 22.429], [2.384, 5.002, 20.285], [4.347, 1.334, 16.963], [9.545, 9.176, 24.005], [9.546, 7.706, 22.621], [7.846, 3.841, 20.566], [8.642, 0.038, 15.91], [7.807, 1.091, 20.796], [0.797, 8.021, 24.442], [9.58, 6.306, 18.692], [4.189, 2.014, 18.796], [0.773, 2.311, 18.992], [7.787, 1.34, 22.904], [6.045, 9.173, 24.005], [7.836, 6.388, 20.699], [2.348, 0.892, 18.791], [6.039, -0.069, 22.422], [7.783, 5.216, 24.382], [7.792, 6.591, 22.909], [4.289, -0.036, 24.378], [2.533, 2.452, 22.624], [9.54, -0.069, 22.418], [2.528, 5.18, 22.426], [2.354, 6.238, 18.784], [5.673, 3.42, 19.244], [4.313, 6.008, 20.588], [4.282, 1.06, 20.663], [0.786, 5.213, 24.386], [2.543, 9.173, 24.01], [9.483, 1.014, 18.814], [9.534, 2.458, 22.616], [0.742, 3.819, 20.486], [9.302, 2.694, 11.981], [3.54, 0.436, 13.002], [3.823, 0.282, 15.114], [1.381, 6.814, 11.384], [7.602, 2.601, 17.059], [10.734, 6.281, 14.584], [7.593, 8.894, 14.979], [6.47, 0.815, 16.637], [0.44, 1.92, 16.942], [6.795, 4.81, 16.901], [5.639, 1.612, 14.8], [6.229, 0.923, 18.778], [0.877, 8.356, 14.385], [0.596, 7.966, 17.025], [1.767, 10.082, 15.533], [5.696, 9.549, 15.474], [2.834, 8.316, 16.249], [9.614, 0.171, 9.995], [9.704, 6.45, 16.541], [9.326, 2.622, 15.647], [5.071, 7.258, 14.952], [6.016, 8.725, 18.688], [10.512, -0.248, 16.938]]}, "run_times": ["melt and quench of 2 cells with the learned potential PET-MAD, 64 runs (168 atoms): 2,308 to 5,326 s each on 4 vCPUs (AMD EPYC, Intel Xeon).", "r²SCAN relaxation, 125 runs (168 atoms): 147 to 1,434 s each on 16 vCPUs (AMD EPYC, Intel Xeon).", "HSE06 single point, 4 runs (168 atoms): 546 to 1,213 s each on 16 vCPUs (AMD EPYC, Intel Xeon)."]}